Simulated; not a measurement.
{"formula": "K2MgAu4S4", "space_group": "Ibam", "property": "Mössbauer parameters", "of": {"nucleus": "197Au"}, "method": {"name": "r²SCAN", "program": "dft", "known_error": "Those of linear gold(I) were 11 to 38% too small, and those of square-planar gold(III) up to 1.9 mm/s off, most of all where the measured one is near zero."}, "notes": ["Spin–orbit coupling is left out, which can move the gradients at and beside Au. In our tests it moved some heavy elements' by next to nothing, and Bi's in Bi₂Se₃ by over half.", "The line was fitted to shifts from −1.47 to +2.45 mm/s, so one outside that range may be further off.", "The remaining notes are on the crystal's structure and ground state.", "The gap in r²SCAN is typically 20 to 30% too narrow, by our tests.", "With spin–orbit coupling a gap in r²SCAN is usually too narrow, so it needn't be nearer the real one than the gap without."], "values": {"sites": {"Au1": {"isomer_shift_mm_per_s": null, "quadrupole_splitting_mm_per_s": -5.71, "Vzz_1e21_V_per_m2": -53.7, "asymmetry": 0.12, "Vzz_axis": "towards a neighbouring S"}, "Au2": {"isomer_shift_mm_per_s": null, "quadrupole_splitting_mm_per_s": -5.57, "Vzz_1e21_V_per_m2": -52.4, "asymmetry": 0.09, "Vzz_axis": "towards a neighbouring S"}}}, "structure": {"cell": {"a": 6.875, "b": 10.805, "c": 14.57}, "sites": [["K", "8j", 0.1714, 0.1558, 0], ["Mg", "4a", 0, 0, 0.25], ["Au", "8e", 0.25, 0.25, 0.25], ["Au", "8i", 0, 0.5, 0.1393], ["S", "16k", 0.2088, 0.108, 0.367]], "relaxed_in": "r²SCAN", "starting_structure": "a guess, made by putting other elements into another crystal's structure, and relaxing or resizing it with learned potentials"}, "ground_state": {"method": "r²SCAN", "program": "dft", "energy_above_hull_meV_per_atom": 0, "magnetic_order": "none"}, "notes_on_the_results": {"notes": ["The parameters are for atoms at rest. Velocities are for the γ ray of 77.3 keV. The splitting has the sign of eQVzz, for the ground level's tabulated quadrupole moment Q of +547 mb (Stone, IAEA, INDC(NDS)-0833, 2021). A site's number counts its element's sites in the structure's order.", "At Au1 the isomer shift comes out as +2.71 mm/s.", "At Au2 the isomer shift comes out as +2.71 mm/s.", "By Löwdin's projections in the DFT code, Au1's d orbitals hold 9.70 electrons, and dxy + dx²−y² − (dxz + dyz)/2 − dz² is +0.24, with z along the axis of Vzz; Au2's d orbitals hold 9.70 electrons, and dxy + dx²−y² − (dxz + dyz)/2 − dz² is +0.25, with z along the axis of Vzz. These counts move charge from anions to cations, so they compare only between sites with like neighbours, and to about 0.03 electron. A positive imbalance makes Vzz more positive, but uneven p orbitals, which aren't counted, often outweigh it.", "The isomer shift is against a source in Pt, from the density at the nucleus by a straight line that is fitted to the measured shifts of 12 sites. It misses those by nearly a fifth of their range, so the shift isn't given as a value."]}, "run_times": {"this_property": ["r²SCAN single point with electric field gradients (22 atoms, 80 k-points): 55 s on 4 vCPUs (Intel Xeon).", "r²SCAN single point (22 atoms, 80 k-points): 15 s on 16 vCPUs (Intel Xeon).", "Together these used 7.7 vCPU-minutes."]}}